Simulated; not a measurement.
{"material": "amorphous Sn₆₄Ga₂₇Mg₉ oxide", "nominal_atomic_percent": {"Ga": 9.73, "Mg": 3.24, "O": 63.96, "Sn": 23.06}, "how_its_cells_were_made": "The learned potential PET-MAD-S 1.6 cooled 6 melts of about 101 atoms (starting temperature 3400 to 4000 K) at 75 to 89 K/ps, with its pressure corrected to DFT's, to 45% of their starting temperature, and then to 300 K in a few ps. VASP, in r²SCAN+rVV10 without spin, then relaxed each glass's atoms and volume at 0 K. Springs kept the hot anions from pairing. So fast a quench leaves more disorder than a real glass has, and the composition may really crystallise or unmix.", "cell": "Number 6 of 6. One cell's values scatter about the glass's.", "atoms_in_the_cell": {"Ga": 10, "Mg": 3, "O": 66, "Sn": 24}, "structure": {"method": "A learned potential's quench, last relaxed in r²SCAN+rVV10 by our DFT code.", "cubic_cell_side_angstrom": 10.884, "positions_angstrom": {"Ga": [[8.34, 2.25, 10.08], [10.09, 3.52, 5.37], [1.13, 6.64, 0.12], [9.11, 2.67, 2.39], [0.24, 1.83, 0.3], [6.46, 6.46, 0.99], [4.19, 6.36, 10.1], [4.43, 5.79, 3.22], [2.89, 1.11, 9.42], [7.45, 10.39, 6.74]], "Mg": [[6.07, 3.46, 1.46], [7.26, 4.99, 3.95], [9.83, 10.12, 1.92]], "O": [[8.16, 6.72, 4.62], [8.89, 0.12, 7.8], [6.79, 8.0, 2.12], [10.86, 5.13, 4.77], [4.74, 7.19, 0.79], [0.54, 10.27, 3.1], [4.92, 0.65, 9.01], [3.32, 7.13, 5.88], [2.97, 4.6, 5.53], [10.07, 1.75, 9.63], [3.38, 9.39, 7.15], [4.05, 4.54, 7.96], [4.56, 7.35, 8.64], [9.63, 2.84, 7.11], [0.58, 7.67, 6.55], [1.55, 2.07, 8.4], [7.28, 2.49, 2.76], [5.82, 9.6, 3.96], [5.41, 5.32, 4.73], [8.21, 3.94, 5.27], [9.99, 1.22, 1.59], [6.91, 9.38, 8.41], [1.61, 0.65, 10.88], [0.29, 0.07, 5.97], [3.06, 10.04, 9.63], [0.89, 2.6, 5.76], [3.36, 10.09, 2.16], [3.99, 7.77, 3.33], [7.22, 1.03, 5.59], [5.49, 10.35, 6.59], [7.89, 0.36, 10.4], [2.56, 9.65, 4.81], [3.59, 2.78, 10.0], [0.6, 10.25, 8.38], [5.84, 7.67, 6.17], [1.08, 7.71, 9.43], [8.95, 4.85, 2.63], [5.63, 0.33, 1.87], [6.16, 2.82, 7.4], [0.95, 3.42, 0.78], [6.65, 5.62, 7.35], [5.33, 4.93, 10.57], [1.18, 5.21, 7.38], [7.94, 6.44, 0.01], [6.08, 5.23, 2.31], [8.26, 10.44, 3.11], [10.09, 9.58, 10.81], [0.02, 6.1, 1.5], [6.34, 2.4, 10.7], [9.22, 5.73, 7.13], [4.96, 1.42, 4.25], [9.94, 2.24, 4.0], [10.63, 5.54, 9.91], [1.63, 8.33, 1.02], [1.12, 7.21, 3.87], [9.13, 7.96, 8.3], [7.71, 3.74, 9.15], [4.25, 2.71, 1.66], [5.48, 9.45, 10.78], [8.2, 9.02, 5.77], [3.45, 1.78, 6.79], [8.8, 3.34, 0.63], [2.58, 5.58, 10.54], [2.99, 5.14, 2.39], [2.08, 1.88, 3.21], [9.53, 8.19, 2.82]], "Sn": [[4.42, 8.86, 5.36], [3.75, 1.12, 2.68], [5.38, 3.5, 9.18], [10.67, 1.24, 7.73], [1.61, 6.09, 5.54], [1.94, 8.81, 3.0], [2.32, 3.43, 7.03], [5.26, 1.44, 6.27], [4.77, 9.37, 8.68], [9.37, 5.22, 0.52], [5.03, 8.93, 1.88], [7.8, 8.57, 3.78], [8.74, 9.68, 9.32], [1.47, 9.46, 6.68], [4.76, 5.87, 6.55], [10.14, 6.39, 3.37], [1.21, 9.58, 10.27], [5.95, 0.47, 10.75], [2.83, 3.92, 0.83], [7.83, 7.22, 6.72], [6.81, 0.75, 3.62], [0.66, 1.07, 4.26], [10.72, 6.57, 8.21], [7.96, 4.02, 7.22]]}}, "density": {"method": "The volume that VASP's r²SCAN+rVV10 gave after the learned potential's quench.", "known_error": "It was 4% from the measured density (root mean square) in 45 oxide glasses and dense films.", "g_per_cm3": 6.02}, "thermal_conductivity": {"method": "Calculated by the harmonic theory of Allen and Feldman, in r²SCAN+rVV10 without spin, by our plane-wave PAW DFT code. That relaxed the cell's atoms again at its volume, to 0.003 eV/Å, and found its force constants by perturbation theory, at 500 eV and Γ. They were interpolated to 4×4×4 wavevectors, with the long-ranged forces of the Born charges. A mode's diffusivity sums its couplings to the others by the heat flux, and we gave that sum's delta function a Gaussian's standard deviation of 1.1 meV, which is four spacings of the lower half of the modes. The modes have Bose–Einstein statistics, and the structure is frozen at every temperature. Anharmonicity, the long free paths of sound waves, any electrons' heat and a film's interfaces are left out.", "known_error": "It usually reads low, and it failed its check on films. For about 55 bulk oxide glasses at room temperature, it gave a median 0.8 of the measured value, and 0.65 to 1.1 for eight in ten. About a quarter of those were measured as diffusivities, which we multiplied by our own heat capacities. For 19 oxide and nitride films the median was 0.8 too, but that range was 0.5 to 1.6, and it predicted the changes between one laboratory's films no better than assuming none. In–Zn and In–Ga–Zn oxides read 0.45 to 0.75, and no oxide of Hf or Zr could be checked. Other temperatures are nearly unchecked, and the cold values can be much lower still, as Si₃N₄'s was at 100 K.", "at_300_k_w_per_m_k": 0.798, "along_x_y_and_z_at_300_k_w_per_m_k": [0.831, 0.786, 0.777], "by_temperature_w_per_m_k": {"100 K": 0.43, "150 K": 0.577, "200 K": 0.678, "250 K": 0.748, "300 K": 0.798, "400 K": 0.86, "500 K": 0.895, "600 K": 0.915}}, "dielectric_response": {"method": "Perturbation theory in r²SCAN+rVV10 by our DFT code, on a shifted 2×2×2 mesh, with the ions' part from the harmonic modes at Γ. One soft mode can dominate that part in a cell.", "known_error": "These weren't themselves checked against measurements. In 356 oxide cells both constants were a median 2% above those of a method in VASP, whose static constant erred by about 25% against measured oxides. That one was 1.6 to 1.8 times too high for five of nine films with much La or Zr, and only 0.4 to 0.6 of the four highest measured constants, those of Nb₂O₅, SrTa₂O₆, LaLuO₃ and a bismuth borate.", "electronic_dielectric_constant": 4.0, "static_dielectric_constant": 13.5, "mean_born_charges_e": {"Ga": 3.02, "Mg": 2.21, "O": -2.03, "Sn": 4.05}}, "run_times": ["r²SCAN+rVV10 relaxation, perturbation theory with a field and Allen–Feldman sums in our DFT code (103 atoms): 703 s on 16 vCPUs (AMD EPYC)."]}